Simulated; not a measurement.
{"formula": "Y4GaAl12", "space_group": "Im-3m", "property": "plasma frequency and Fermi velocity", "method": {"name": "r²SCAN", "program": "The DFT code and BoltzTraP2 26.3.1", "known_error": "In our tests on 28 metals, its plasma frequencies missed the measured ones by 13% in the median and were mostly too high, most of all in the magnets Fe and FeSn, at 1.7 and 2.6 times the measured."}, "notes": ["BoltzTraP2 interpolated the bands from 413 irreducible k-points. The sums over the Fermi surface are at 300 K, without spin–orbit coupling. The plasma frequency is Drude's, unscreened. All electrons are taken to have one mean free path λ, which isn't calculated. Correlations that make electrons heavier are left out."], "values": {"plasma_frequency_eV": 4.12, "rms_fermi_velocity_1e5_m_per_s": 5.51, "resistivity_times_mean_free_path_1e-16_ohm_m2": 17.9}, "structure": {"cell": {"a": 8.713}, "sites": [["Y", "8c", 0.25, 0.25, 0.25], ["Ga", "2a", 0, 0, 0], ["Al", "12d", 0.25, 0, 0.5], ["Al", "12e", 0.3125, 0, 0]], "relaxed_in": "r²SCAN", "starting_structure": "a calculated one from the Alexandria database"}, "ground_state": {"method": "r²SCAN", "program": "dft", "energy_above_hull_meV_per_atom": 75, "magnetic_order": "none"}, "notes_on_the_results": {"notes": ["On their own k-mesh, these sums have 0.42 states per eV and atom at the Fermi level."]}, "run_times": {"this_property": ["r²SCAN single point with band energies (17 atoms, 6×6×6 k-mesh, bands at 16 k-points): 12 s on 4 vCPUs (AMD EPYC).", "r²SCAN single point with band energies, 8 runs (17 atoms, 6×6×6 k-mesh): from 4 s (bands at 35 k-points) to 18 s (bands at 320 k-points) on 16 vCPUs (AMD EPYC), summing to 1.8 min.", "BoltzTraP2, band interpolation and Boltzmann transport, 5 runs (17 atoms, 10 bands): from 4 s (16 irreducible k-points) to 14 s (413 irreducible k-points) on 4 vCPUs (AMD EPYC), summing to 37 s.", "Together these used 32 vCPU-minutes."]}}